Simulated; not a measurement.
{"formula": "AlVF6", "space_group": "R-3", "property": "orbital make-up of the electronic states", "method": {"name": "r²SCAN+U (U = 1 eV on V), with Löwdin's projections of the states", "program": "our DFT code", "known_error": "In our tests on eleven compounds of Cr to Ni, VASP's U, which acts on other orbitals than our DFT code's, gave the d states 1 to 9 points more of the valence edge, in one made the lowest empty state another band's, and moved the d states' centre up by up to 0.4 eV and the anion's p down by up to 0.6 in the five where those were compared, while another choice of orbitals often changes a share by 10 to 60% of itself."}, "notes": ["Our DFT code projects the states on free atoms' orbitals, made orthogonal by Löwdin's method, and our own script averages over energy, so counts and shares are approximate.", "A shell's centre is the mean energy of the middle 80% of its filled states, over all its element's atoms, and its marks are the means around their 10% and 90% points. Its count includes its share of the bonds, so a formally empty shell has one too.", "What a shell has below the lowest energy that is counted, as in the 2s bands of N, O and F, is left out, so its count can be short.", "Energies are from the valence-band top, and states are counted down to −12 eV. A shell may have gaps between its marks, so its centre is a mean and needn't be a level. Weight in a distant band can pull a mark far out, and the centre too.", "The U lowers the filled states of the shell that it acts on and raises the empty ones, so these figures depend on its size.", "The shares of the highest filled and the lowest empty state are means over any states that are degenerate with them. Those within 0.3 eV can differ, since a flatter band nearby can outweigh that state.", "The rest of the states lies in shells that aren't named, such as most elements' outer s, or in no orbital, as between the atoms. Most metals' empty p shells aren't projected on, so their neighbours' counts and shares take in part of that weight.", "The remaining notes are on the crystal's structure and ground state.", "In our tests on five chlorides and bromides, the gap in r²SCAN with a U was up to 1.5 eV too narrow. We have tested no fluoride, whose gap may be several eV too narrow.", "r²SCAN+U can choose the wrong magnetic order, or give one to a crystal that really has none."], "caution": "The crystal's structure or ground state is in some doubt; see the notes after the results.", "values": {"filled_shells": {"Al 3p": {"electrons_per_atom": 0.5, "centre_eV": -6.26, "lower_mark_eV": -6.9, "upper_mark_eV": -4.4}, "V 3d": {"electrons_per_atom": 2.9, "centre_eV": -2.25, "lower_mark_eV": -6.5, "upper_mark_eV": 0.0}, "F 2p": {"electrons_per_atom": 5.6, "centre_eV": -4.78, "lower_mark_eV": -6.8, "upper_mark_eV": -3.4}}, "shares_within_0.3_eV_of_the_valence_band_top_percent": {"V 3d": 81, "F 2p": 18, "the rest": 1}, "shares_within_0.3_eV_of_the_conduction_band_bottom_percent": {"V 3d": 88, "F 2p": 10, "the rest": 1}, "shares_of_the_highest_filled_state_percent": {"V 3d": 78, "F 2p": 21, "the rest": 1}, "shares_of_the_lowest_empty_state_percent": {"V 3d": 89, "F 2p": 9, "the rest": 2}, "other_spins_edge_below_the_valence_band_top_eV": 3.19, "other_spins_edge_above_the_conduction_band_bottom_eV": 1.3, "top_and_bottom_have_opposite_spins": false}, "structure": {"cell": {"a": 4.979, "c": 12.985}, "sites": [["Al", "3a", 0, 0, 0], ["V", "3b", 0, 0, 0.5], ["F", "18f", 0.0134, 0.4019, 0.7468]], "relaxed_in": "r²SCAN+U (U = 1 eV on V)", "starting_structure": "a calculated one from the Alexandria database"}, "ground_state": {"method": "r²SCAN+U", "program": "our DFT code", "energy_above_hull_meV_per_atom": 5, "magnetic_order": "ferromagnetic", "kind_of_order_is_decided_in_this_method": false}, "notes_on_the_results": {"notes": ["The remaining notes are on the crystal's structure and ground state.", "The magnetic order is undecided, since the lowest states are too close to rank with confidence.", "The gap depends on the order: in r²SCAN+U and on the same k-points, another state, with opposed spins and no net moment, has a gap that is 0.05 eV wider.", "The electrons with a U may settle in several states, and this is the lowest that a search found in this cell."]}, "run_times": {"this_property": ["Our DFT code, r²SCAN+U single point with density of states (8 atoms, 6×6×6 k-mesh, 14×14×14 k-mesh for the density of states, spin-polarised): 17 s on 16 vCPUs (AMD EPYC)."]}}